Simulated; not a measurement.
{"formula": "Cu3PdBr8", "space_group": "C2/m", "property": "effective masses", "method": {"name": "r²SCAN+rVV10 without spin–orbit coupling or phonons, as the bare bands' conductivity masses, averaged over each edge's carriers at 300 K", "program": "The DFT code and BoltzTraP2 26.3.1"}, "notes": ["A carrier's mass is the harmonic mean over directions.", "The distance to the next band is the least at one k-point, among the states within 0.1 eV of the edge.", "The masses are averaged over magnetic domains.", "The moments are held in their order, which a real crystal may have lost at 300 K. Another order, even of nearly the same energy, can halve or double a heavy mass.", "Values are capped at 50 mₑ. A heavier mass is only rough, and the interpolation's noise can make it far too light.", "The remaining notes are on the crystal's structure and ground state.", "r²SCAN binds monovalent Cu in halides too weakly against divalent Cu and the metal, by 0.3 to 0.5 eV for each Cu atom in our tests against measurement. So it makes the real CuCl, CuBr and CuI unstable, and halides with less Cu too stable.", "Without a U, the gap in r²SCAN+rVV10 of a compound with moments on an open d shell can be several times too narrow.", "r²SCAN+rVV10 can choose the wrong magnetic order, or give one to a crystal that really has none."], "caution": "Some of these results are doubtful; see the notes after them.", "values": {"electron_mass_mₑ": 5.9, "electron_masses_by_direction_mₑ": {"along b": 2.8, "along c": 6.4, "normal to the bc plane": "over 50"}, "electron_density_of_states_mass_mₑ": 12, "effective_density_of_conduction_states_at_300_K_per_cm3": 1.1e+21, "distance_to_the_next_conduction_band_of_its_spin_eV": 0.13, "hole_mass_mₑ": 3.1, "hole_masses_by_direction_mₑ": {"at 12° from a": 1.5, "along b": 5.8, "at 12° from the normal to the ab plane": 7.1}, "hole_density_of_states_mass_mₑ": 3.2, "effective_density_of_valence_states_at_300_K_per_cm3": 1.4e+20, "distance_to_the_next_valence_band_of_its_spin_eV": 0.03}, "structure": {"cell": {"a": 14.541, "b": 6.99, "c": 7.082, "beta": 121}, "sites": [["Cu", "2a", 0, 0, 0], ["Cu", "4e", 0.25, 0.25, 0], ["Pd", "2b", 0, 0.5, 0], ["Br", "4i", 0.2322, 0, 0.7482], ["Br", "4i", 0.2537, 0, 0.2411], ["Br", "8j", -0.004, 0.2481, 0.7577]], "relaxed_in": "r²SCAN+rVV10", "starting_structure": "a calculated one from the Alexandria database"}, "ground_state": {"method": "r²SCAN+rVV10", "program": "dft", "energy_above_hull_meV_per_atom": 9, "magnetic_order": "antiferromagnetic"}, "notes_on_the_results": {"notes": ["Electrons: 2.82 mₑ along b, 6.40 along c and 1000 normal to the bc plane, with a harmonic mean of 5.86. Their density-of-states mass, with all bands and valleys, is 12.5 mₑ. At the edge's own wavevector, the next band of its spin lies 0.21 eV higher. Among the states within 0.1 eV of the edge, that vertical distance falls to about 0.13 eV.", "The gap of these bands, 0.43 eV, is well under HSE06's, 1.86, but HSE06 can overstate the gaps of such compounds, so either may be the nearer.", "The magnetic cell is twice as large as the crystal's primitive cell. That folds the bands, so the next band can be the same one, brought from another wavevector.", "The remaining notes are on the crystal's structure and ground state.", "A non-collinear magnetic order, of which none was calculated, is likely to be lower.", "In its magnetic order, a distortion shifts atoms by up to 0.02 Å, which is averaged out in the structure that is given."], "on_the_method": {"known_error": "We have no test on magnets or on bands as narrow as its electrons' and holes', whose masses depend strongly on the functional, and whose real carriers often hop as small polarons."}}, "run_times": {"this_property": ["r²SCAN+rVV10 single point with band energies, 8 runs (24 atoms, 144 k-points, spin-polarised): from 2.2 min (bands at 150 k-points) to 8.0 min (bands at 160 k-points) on 16 vCPUs, summing to 33 min.", "BoltzTraP2, band interpolation and Boltzmann transport (24 atoms, 20 bands, 576 irreducible k-points): 12 s on 4 vCPUs (AMD EPYC).", "Together these used 8.9 vCPU-hours."]}}